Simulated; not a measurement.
{"formula": "SmCr2B6", "space_group": "Immm", "property": "altermagnetism and spin splitting", "method": {"name": "r²SCAN", "program": "our DFT code", "known_error": "Its classing of a given order agreed with a second analysis for all 137 antiferromagnets in our tests, so it is as sure as the calculated order and structure."}, "notes": ["The class leaves out the moments of the 4f electrons that are held in the core, and so holds only while those have no order of their own.", "The remaining notes are on the crystal's structure and ground state.", "Sm is calculated as trivalent, with its 4f electrons held in the core, so their moment and levels are left out. Its PAW file is pslibrary's, regenerated with an added f projector that was set by agreement with VASP.", "r²SCAN puts the magnetic metals Cr, Fe and Co too low in energy beside many of their compounds, so one that has been made can seem unstable, most of all where that element is among its competing phases.", "r²SCAN can give a metal moments that are too large, or that the real one lacks, and can choose the wrong order."], "values": {"is_altermagnet_without_4f_moments": false, "largest_spin_moment_within_a_sphere_without_4f_moments_μB": 1.05}, "structure": {"cell": {"a": 3.101, "b": 6.564, "c": 8.288}, "sites": [["Sm", "2a", 0, 0, 0], ["Cr", "4j", 0.5, 0, 0.3454], ["B", "4h", 0, 0.14, 0.5], ["B", "8l", 0, 0.2357, 0.3029]], "relaxed_in": "r²SCAN", "starting_structure": "a calculated one from the Materials Project"}, "ground_state": {"method": "r²SCAN", "program": "our DFT code", "energy_above_hull_meV_per_atom": 13, "magnetic_order_without_4f_moments": "antiferromagnetic"}, "notes_on_the_results": {"notes": ["In the calculated order, spins are opposed in all of the Cr–Cr pairs at 2.56 Å and in all at 3.10 Å. The real crystal's pattern can be another.", "It isn't an altermagnet, since a translation takes one spin's atoms to the other's, which makes the two spins' bands the same at every k-point. None of the orders that were searched is one."]}}